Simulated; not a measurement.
{"formula": "Pr21Fe8C12Bi7", "space_group": "Fm-3m", "property": "optical response and colour of a metal", "method": {"name": "r²SCAN", "program": "our DFT code", "known_error": "In our tests on 21 metals, its reflectance near 633 nm missed the measured one by 4 percentage points in the median, but by 19 to 28 in copper, TiN and AuAl₂, and in an earlier test by 38 in VN."}, "notes": ["The spectrum is that of independent particles, without local fields or spin–orbit coupling. The free electrons' damping isn't calculated, but taken as 0.1 eV. The transitions between bands are smeared by 0.1 eV, and their lifetimes, which would smooth peaks and dips, are left out.", "A reflectance is a flat surface's at normal incidence, and the colour is that of its mirror reflection in daylight. They and ε are means over polarisations. The film is free-standing and has that mean ε, and the sunlight is AM1.5G. The sphere is far smaller than the wavelength, and a value for a range is a mean over photon energy. The dip is the lowest clear local minimum from 390 to 750 nm, and its place is only rough.", "These are the figures of the magnetic order that is given, and can change much with that order. The plasma energy and colour can be far off if the moments are false. Its magnetic order, with its orbitals, has less symmetry than the structure, and so adds to any difference between polarisations. Domains, or warmth, would average that part out. The 4f electrons of Pr are held in the core, so every transition from or to them is missing.", "The lowest plasmon is taken as the first energy at which ε₁ rises through zero with an ε₂ under 2, or under 5 if that zero is sharp. The strongest peak of energy loss can lie far higher. Over 8 eV ε₁ often grazes zero, so the plasmon can be many eV wide, and another zero could have counted. Its energy hasn't been tested against measurement.", "The remaining notes are on the crystal's structure and ground state.", "Pr is calculated as trivalent, with its 4f electrons held in the core, so their moment and levels are left out. Its PAW file is pslibrary's, regenerated with an added f projector that was set by agreement with VASP.", "r²SCAN can give a metal moments that are too large, or that the real one lacks, and can choose the wrong order."], "caution": "The crystal's structure or ground state is in some doubt; see the notes after the results.", "values": {"unscreened_plasma_energy_of_free_electrons_eV": 0.96, "polarisation_of_plasmon_and_onset": "in the direction in which the crystal conducts best", "lowest_plasmon_eV": 13.47, "interband_onset_eV": null, "reflectance_percent": {"450 nm": 44, "550 nm": 39, "633 nm": 40, "650 nm": 40}, "permittivity_at_633_nm": {"ε1": 6.3, "ε2": 12}, "dip_in_reflectance": {"wavelength_nm": 570, "reflectance_percent": 38}, "interband_ε2": {"0.5 eV": 34, "0.75 eV": 24, "1 eV": 23, "1.25 eV": 17, "1.5 eV": 16, "2 eV": 12, "3 eV": 13, "5 eV": 9.7}, "colour_CIELAB": {"L*": 69, "a*": 1, "b*": -5, "C*": 5}, "sunlight_absorbed_by_an_opaque_piece_percent": 55, "daylight_through_a_10_nm_film_percent": 34, "width_of_hyperbolic_range_eV": null, "absorption_of_a_small_sphere_in_water_um2_per_um3": {"400 to 700 nm": 13, "700 to 1350 nm": 6.2}, "mean_interband_ε2_from_800_to_2500_nm": 22}, "structure": {"cell": {"a": 16.413}, "sites": [["Pr", "4a", 0, 0, 0], ["Pr", "32f", 0.138, 0.138, 0.138], ["Pr", "48i", 0.5, 0.171, 0.171], ["Fe", "32f", 0.3063, 0.3063, 0.3063], ["C", "48g", 0.1077, 0.25, 0.25], ["Bi", "4b", 0.5, 0.5, 0.5], ["Bi", "24e", 0.2085, 0, 0]], "relaxed_in": "r²SCAN", "starting_structure": "a measured one from the Crystallography Open Database"}, "ground_state": {"method": "r²SCAN", "program": "our DFT code", "energy_above_hull_meV_per_atom": 0, "magnetic_order_without_4f_moments": "antiferromagnetic"}, "notes_on_the_results": {"notes": ["The free electrons' plasma energy is 0.96 eV (1.0 along a, 1.0 along b and 0.8 along c). The plasmon is given for light polarised in the direction in which the crystal conducts best. With the transitions between bands, the lowest plasmon lies at 13.47 eV, where that polarisation's ε₁ rises through zero and ε₂, with the free electrons' part, is 0.76.", "Up to 8 eV, the mean ε₂ of the transitions between bands has a local peak of 15 at 2.7 eV. For light polarised in the direction in which the crystal conducts best, the ε₂ of the transitions between bands is already over 1 at 0.3 eV, the lowest energy that is looked at, so no onset is given. A clear window, in which it stays under 1 just above the plasmon, is looked for only where the plasmon lies under 5 eV.", "The absorption of a small sphere of it in water has no strong, clear peak between 0.5 and 5 eV, but rises to 53 μm² per μm³ by 5 eV. The sphere's plasmon needs ε₁ near −3.5 and a small ε₂.", "The order of its spins splits polarisations that the structure makes alike, so its contrast between polarisations and any hyperbolic range may owe something to that order, and aren't given as values.", "The remaining notes are on the crystal's structure and ground state.", "In its magnetic order, a distortion strains the crystal by up to 0.2% and shifts atoms by up to 0.01 Å, which is averaged out in the structure that is given."]}, "run_times": {"this_property": ["Our DFT code, r²SCAN single point with independent-particle optics (48 atoms, 5×5×5 k-mesh, 709 bands, k·p interpolation between the k-points, spin-polarised): 6.5 min on 32 vCPUs (AMD EPYC)."]}}